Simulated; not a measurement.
{"film": "amorphous GeO₂", "guest": "V", "charge": "+1", "method": "Plane-wave PAW DFT in our DFT code, at Γ, in fixed periodic cells with one added atom of the guest. Many starts were proposed by a learned potential, and r²SCAN found every structure here, with a cutoff of 330 eV, coarse grids and a held total spin. Energies are single points at those structures, with a free spin and the program's search for lower electronic states, in r²SCAN, r²SCAN+rVV10 and PBEsol at 570 eV, and in HSE06 and DD-PBE0 at 510 eV. (The cutoffs are smooth, and the program's warnings quote their upper ends, 10% higher.) Another method may prefer another site, spin or path than r²SCAN's. DD-PBE0 is PBE0 with 1/ε∞ of exact exchange, here 0.4. A full shell with a wide gap was tested for a magnetic state only in r²SCAN. There is no spin–orbit coupling, and no thermal or zero-point term. A cell's highest filled and lowest empty Kohn–Sham levels are given where they lie at the guest, shifted for its images, which can put them outside the gap.", "cells": "The film is modelled by 6 periodic cells, with no surface, which were chosen from 11 for a low energy and a wide gap. First the learned potential PET-MAD-S 1.6 quenched them from the melt at a median rate of about 60 K/ps, with springs to keep hot anions from pairing. r²SCAN, in an earlier build of our DFT code, then aged each by keeping whichever of over 100 local disturbances lowered it, and r²SCAN+rVV10 relaxed it to zero stress. This record uses 2 of them.", "check_against_measurements": "This film and charge haven't been checked. In the method's main check, which it missed, singly charged ions' barriers in SiO₂ and As₂Se₃ were about a quarter too low. Six looser comparisons were from 56% too low to 31% too high, and four disputed or doubtful measurements were missed by factors of 2 to 9.", "known_errors": "Cells' barriers scatter by a median 21% of their mean. A missed chain leaves a barrier too high, and a missed site too low. Searched twice as hard from another seed, 11 barriers under 2.8 eV moved by a mean of 7% (37% at worst). Higher ones are usually too high: 11 moved by a mean of 12% (39% at worst), mostly downwards. The RPA, at r²SCAN's structures, differed from 113 full shells' barriers by a mean of 4%, and VASP's r²SCAN from 14 barriers by 1%. In cells four times as large, 9 barriers at charge +1 moved by a mean of 1.4%, and 3 other saddles weren't found again. Real films have rarer and deeper traps, and other defects, than a few small cells do.", "film_alone": {"atoms_in_a_cell": {"Ge": 36, "O": 72}, "density_g_per_cm3": 3.45, "r²SCAN_permittivity_at_Γ_as_a_median_of_three_cells": {"static": 5.12, "optical": 2.5}, "gap_at_Γ_eV": {"r²SCAN": 4.08, "r²SCAN+rVV10": 4.04, "PBEsol": 3.39, "HSE06": 5.33, "DD-PBE0": 7.73}}, "definitions": "A cell's barrier is the highest top on the lowest chain of hops found that takes the guest from its lowest site to a site at least 10 Å away, and counts from the lowest site. The search, in r²SCAN, pulled the guest from the low sites in many directions, ran elastic bands between some of them, converged the saddles that mattered, and relaxed to both sides of each. The other methods were run only at the first site and r²SCAN's one or two highest tops, so they can miss their own highest. It's that atom's own barrier, with no field and no other defect. The charge is the whole cell's, and the barrier has no correction for its images. The film's strain energy is that of its atoms as they stand, with the guest taken away, over the untouched film. Its lasting change compares the last site with the first, each emptied and relaxed. Two of the film's atoms count as bonded up to 0.33 Å over their covalent radii's sum, unless both are Si, Ge, B or P and they share two or more N, O or C neighbours. A bond is listed as broken or made only if their distance also changes by over 0.5 Å, and a metal's contacts with metals, Si or Ge aren't listed.", "this_charge's_mean_energy_over_the_stablest_at_mid-gap_eV": {"r²SCAN": 0.0, "HSE06": 0.0}, "mean_barrier_eV": {"r²SCAN": 3.13, "r²SCAN+rVV10": 3.12, "PBEsol": 2.72, "HSE06": 3.33, "DD-PBE0": 3.71}, "methods_spread_percent_of_r²SCAN's": 32, "methods_agree_on_the_cells'_order": true, "rates": {"about": "log₁₀ of the rate a second of such a move, from each method's mean barrier, with an assumed prefactor of 10¹³ a second, no field, and the film and the charge unchanged. An error of 0.2 eV is 1.5 powers of ten at 400 °C.", "100 °C": {"r²SCAN": -29.3, "r²SCAN+rVV10": -29.1, "PBEsol": -23.7, "HSE06": -32.0, "DD-PBE0": -37.1, "r²SCAN's_slowest_and_fastest_cells": [-34.7, -23.8]}, "400 °C": {"r²SCAN": -10.4, "r²SCAN+rVV10": -10.4, "PBEsol": -7.4, "HSE06": -11.9, "DD-PBE0": -14.8, "r²SCAN's_slowest_and_fastest_cells": [-13.5, -7.4]}}, "by_cell": {"cell 1": {"search": "406 pulls (69 of them drawing together atoms of the film that had lost a bond) and 13 bands met 253 sites and 28 converged saddles, in 17,887 force calls, of which the last 3,932 gained little or nothing.", "barrier_eV": {"r²SCAN": 2.72, "r²SCAN+rVV10": 2.69, "PBEsol": 2.44, "HSE06": 2.95, "DD-PBE0": 3.2}, "r²SCAN": {"lowest_site": {"film's_bonds_changed": {"broken": {"Ge–O": 1}}, "neighbours_Å": "O 1.75, O 1.96, O 2.06, O 2.08, O 2.14", "guest's_Bader_charge_e": 1.92, "cell's_moment_μB": 2.0, "guest's_Hirshfeld_moment_μB": 1.85, "highest_filled_level": {"over_the_film's_valence_edge_eV": 1.64, "share_on_the_guest": 0.76}, "lowest_empty_level": {"over_the_film's_valence_edge_eV": 3.01, "share_on_the_guest": 0.74}, "film's_strain_energy_eV": 6.57, "atoms_within_3.6_Å_of_the_guest_xyz": "O 0.30 1.11 -1.31; O -1.85 0.25 0.58; O -0.70 -1.94 0.07; O 1.95 -0.62 0.36; O 0.03 -0.59 2.05; Ge -1.69 -1.42 1.67; Ge 1.62 -1.31 2.04; Ge 0.26 1.88 -2.88; Ge -3.16 1.42 0.26; Ge 3.57 -0.09 -0.16"}, "highest_top": {"distance_from_the_lowest_site_Å": 2.7, "film's_bonds_changed_since_then": {"broken": {"Ge–O": 1}, "made": {"Ge–Ge": 1, "Ge–O": 1}}, "neighbours_Å": "O 1.70, O 2.03, O 2.04, O 2.13, O 2.56, O 2.66", "guest's_Bader_charge_e": 1.82, "cell's_moment_μB": 2.0, "guest's_Hirshfeld_moment_μB": 1.79, "highest_filled_level": {"over_the_film's_valence_edge_eV": 2.15, "share_on_the_guest": 0.67}, "film's_strain_energy_eV": 7.76, "atoms_within_3.6_Å_of_the_guest_xyz": "O -1.43 0.44 0.82; O 0.20 1.65 -1.16; O 1.27 1.17 1.08; O 0.32 -2.10 -0.17; O 0.50 -1.12 2.25; O 2.45 -0.67 -0.80; Ge 1.61 2.35 -0.21; Ge 0.45 0.60 2.80; O -1.44 0.19 -2.65; Ge 1.70 -2.18 -1.33; Ge 0.33 -2.70 1.57; Ge -0.79 1.82 -2.64; Ge -1.64 1.86 2.23"}, "hops": [{"top_eV": 2.72, "neighbours_at_the_top_Å": "O 1.70, O 2.03, O 2.04, O 2.13, O 2.56, O 2.66", "next_site_eV": 1.86, "neighbours_there_Å": "O 1.60, O 2.08, O 2.12, O 2.24", "guest_moves_Å": 4.7, "film's_largest_move_Å": 4.1, "lesser_sites_passed": 5}, {"top_eV": 2.57, "neighbours_at_the_top_Å": "O 1.58, O 2.07, O 2.07", "next_site_eV": 2.06, "neighbours_there_Å": "O 1.58, O 2.08, O 2.10, O 2.37, O 2.55", "guest_moves_Å": 4.7, "film's_largest_move_Å": 4.3, "lesser_sites_passed": 4}, {"top_eV": 2.62, "neighbours_at_the_top_Å": "O 1.58, O 2.13, O 2.18, O 2.51", "next_site_eV": 2.11, "neighbours_there_Å": "O 1.59, O 2.05, O 2.19, O 2.24", "guest_moves_Å": 3.8, "film's_largest_move_Å": 1.5, "lesser_sites_passed": 5}], "film's_bonds_changed_at_the_end": {"broken": {"Ge–O": 2}, "made": {"Ge–Ge": 1, "Ge–O": 1}}, "lasting_change_in_the_film_eV": 4.25}}, "cell 2": {"search": "8 paths that a learned potential proposed, 596 pulls (199 of them drawing together atoms of the film that had lost a bond) and 18 bands met 388 sites and 44 converged saddles, in 28,961 force calls, of which the last 8,162 gained little or nothing.", "barrier_eV": {"r²SCAN": 3.53, "r²SCAN+rVV10": 3.55, "PBEsol": 2.99, "HSE06": 3.71, "DD-PBE0": 4.22}, "r²SCAN": {"lowest_site": {"film's_bonds_changed": {"broken": {"Ge–O": 1}}, "neighbours_Å": "O 1.82, O 1.99, O 2.08, O 2.13, O 2.18, O 2.19", "guest's_Bader_charge_e": 1.94, "cell's_moment_μB": 2.0, "guest's_Hirshfeld_moment_μB": 1.81, "highest_filled_level": {"over_the_film's_valence_edge_eV": 1.62, "share_on_the_guest": 0.71}, "lowest_empty_level": {"over_the_film's_valence_edge_eV": 3.11, "share_on_the_guest": 0.75}, "film's_strain_energy_eV": 6.57, "atoms_within_3.6_Å_of_the_guest_xyz": "O 0.61 -1.71 0.15; O 0.47 0.91 -1.70; O -0.24 1.98 0.57; O 1.96 0.78 0.29; O -1.14 -0.39 1.81; O -2.09 -0.43 -0.47; Ge 1.32 2.38 -0.54; Ge -2.42 -1.40 1.00; Ge -0.07 -3.02 1.11; Ge -3.01 1.10 -0.75; Ge -0.12 -0.92 3.17; O 1.40 -0.09 3.00; Ge -1.56 2.56 1.59; O -2.10 1.79 -2.04; Ge 1.21 0.37 -3.20; O -1.81 -3.00 0.76"}, "highest_top": {"distance_from_the_lowest_site_Å": 9.0, "film's_bonds_changed_since_then": {"broken": {"Ge–O": 8}, "made": {"Ge–O": 8}}, "neighbours_Å": "O 1.57, O 2.16, O 2.24, O 2.32, O 2.47", "guest's_Bader_charge_e": 1.71, "cell's_moment_μB": 2.0, "guest's_Hirshfeld_moment_μB": 1.83, "highest_filled_level": {"over_the_film's_valence_edge_eV": 3.16, "share_on_the_guest": 0.67}, "film's_strain_energy_eV": 7.86, "atoms_within_3.6_Å_of_the_guest_xyz": "O 0.54 -1.40 -0.48; O 0.80 2.00 0.00; O -1.47 0.39 -1.65; O -0.40 -0.12 2.28; O 2.03 0.43 1.33; Ge 1.10 0.78 2.75; Ge 2.61 1.79 0.07; Ge -2.70 -0.95 -1.64; O 3.19 0.52 -1.00; Ge 0.12 3.36 -0.85; Ge -1.10 1.66 -2.95; O -1.85 -2.47 -1.80"}, "hops": [{"top_eV": 2.46, "neighbours_at_the_top_Å": "O 1.81, O 1.83, O 1.91, O 2.02, O 2.11, O 2.31", "next_site_eV": 0.43, "neighbours_there_Å": "O 1.82, O 2.00, O 2.00, O 2.04, O 2.12, O 2.25", "guest_moves_Å": 3.0, "film's_largest_move_Å": 2.0, "lesser_sites_passed": 5}, {"top_eV": 2.96, "top_is": "the highest point of a pull or a band, as no saddle converged", "neighbours_at_the_top_Å": "O 1.79, O 1.84, O 2.05, O 2.19, O 2.21", "next_site_eV": 1.05, "neighbours_there_Å": "O 1.79, O 1.93, O 2.00, O 2.15, O 2.28", "guest_moves_Å": 1.9, "film's_largest_move_Å": 3.1, "lesser_sites_passed": 2}, {"top_eV": 2.64, "top_is": "the highest point of a pull or a band, as no saddle converged", "neighbours_at_the_top_Å": "O 1.78, O 1.83, O 2.04, O 2.38, O 2.77", "next_site_eV": 1.31, "neighbours_there_Å": "O 1.83, O 1.92, O 2.04, O 2.12, O 2.15", "guest_moves_Å": 1.4, "film's_largest_move_Å": 2.0, "lesser_sites_passed": 1}, {"top_eV": 2.21, "top_is": "the highest point of a pull or a band, as no saddle converged", "neighbours_at_the_top_Å": "O 1.79, O 1.82, O 2.14, O 2.22", "next_site_eV": 1.32, "neighbours_there_Å": "O 1.78, O 1.86, O 2.07, O 2.23, O 2.26", "guest_moves_Å": 1.3, "film's_largest_move_Å": 1.7, "lesser_sites_passed": 3}, {"top_eV": 3.53, "neighbours_at_the_top_Å": "O 1.57, O 2.16, O 2.24, O 2.32, O 2.47", "next_site_eV": 2.14, "neighbours_there_Å": "O 1.79, O 1.87, O 2.06, O 2.16, O 2.41", "guest_moves_Å": 6.5, "film's_largest_move_Å": 6.1, "lesser_sites_passed": 5}, {"top_eV": 3.19, "neighbours_at_the_top_Å": "O 1.69, O 1.96, O 2.12, O 2.24, O 2.55, O 2.65", "next_site_eV": 2.12, "neighbours_there_Å": "O 1.70, O 1.91, O 2.06, O 2.18", "guest_moves_Å": 0.6, "film's_largest_move_Å": 1.2, "lesser_sites_passed": 4}], "film's_bonds_changed_at_the_end": {"broken": {"Ge–O": 9}, "made": {"Ge–O": 9}}, "lasting_change_in_the_film_eV": 4.83}}}, "doubts": ["Some of these results are doubtful; see the notes after them."], "notes_on_the_results": {"doubts": ["In cell 1 the guest leaves the film damaged, so a lower way probably exists, which may be a collective one.", "In cell 2 the guest leaves the film damaged, so a lower way probably exists, which may be a collective one."]}, "run_times": ["further relaxations at one charge, in r²SCAN at the searches' cutoff, in our DFT code, 2 runs (109 atoms): 163 to 174 s each on one H100.", "a stretch of the search for hops, in r²SCAN at the searches' cutoff, in our DFT code, 5 runs (109 atoms): 1,289 to 4,224 s each on one H100.", "searches for saddles and their ends with a learned potential, and not DFT, 4 runs (109 atoms): 716 to 761 s each on one shared H100.", "single points in r²SCAN, with the search for lower states, in our DFT code, 7 runs (108 to 109 atoms): 84 to 1,878 s each on 8 vCPUs (AMD EPYC 9755).", "single points in r²SCAN, then r²SCAN+rVV10, then PBEsol, with the search for lower states, in our DFT code, 5 runs (109 atoms): 332 to 491 s each on 8 vCPUs (AMD EPYC 9755).", "single points in HSE06, then DD-PBE0, with the search for lower states, in our DFT code, 5 runs (109 atoms): 35 to 51 s each on one H100.", "relaxations of the film with the guest taken out, in r²SCAN at the searches' cutoff, in our DFT code, 2 runs (108 atoms): 584 to 598 s each on 4 vCPUs (AMD EPYC 9755).", "saddles from proposed paths, in r²SCAN at the searches' cutoff, in our DFT code (109 atoms): 636 s on one H100."]}